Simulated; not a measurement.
{"material": "amorphous Si₅₅P₃₀K₁₅ oxide", "nominal_atomic_percent": {"K": 5.13, "O": 65.81, "P": 10.26, "Si": 18.8}, "how_its_cells_were_made": "The learned potential PET-MAD-S 1.6 cooled 6 melts of about 102 atoms (starting temperature 3800 to 4400 K) at 84 to 98 K/ps, with its pressure corrected to DFT's, to 45% of their starting temperature, and then to 300 K in a few ps. VASP, in r²SCAN+rVV10 without spin, then relaxed each glass's atoms and volume at 0 K. Springs kept the hot anions from pairing. So fast a quench leaves more disorder than a real glass has, and the composition may really crystallise or unmix.", "cell": "Number 1 of 6. One cell's values scatter about the glass's.", "atoms_in_the_cell": {"K": 5, "O": 68, "P": 11, "Si": 19}, "structure": {"method": "A learned potential's quench, last relaxed in r²SCAN+rVV10 by our DFT code.", "cubic_cell_side_angstrom": 11.38, "positions_angstrom": {"K": [[8.09, 11.19, 6.7], [11.09, 2.48, 5.75], [7.99, 9.59, 10.42], [7.15, 2.27, 10.91], [4.01, 9.89, 10.29]], "O": [[3.92, 11.18, 1.24], [1.58, 0.32, 2.57], [0.64, 9.43, 2.79], [2.21, 1.93, 9.17], [9.66, 3.7, 10.48], [5.89, 5.82, 8.11], [5.98, 6.71, 5.45], [6.88, 1.62, 8.28], [8.88, 1.52, 5.0], [0.47, 6.78, 5.06], [9.67, 3.83, 7.43], [0.66, 9.59, 7.38], [2.97, 5.18, 0.76], [0.01, 4.59, 3.72], [2.86, 10.77, 6.58], [4.02, 3.57, 10.31], [6.04, 10.04, 0.69], [5.86, 5.04, 3.67], [9.93, 10.52, 8.6], [4.57, 1.05, 5.39], [5.52, 10.75, 3.06], [9.78, 6.42, 11.15], [2.4, 5.46, 3.84], [0.66, 6.48, 1.07], [11.26, 1.92, 10.31], [0.91, 11.01, 9.48], [6.12, 4.18, 6.03], [8.49, 1.68, 2.37], [0.36, 0.47, 7.2], [2.8, 4.41, 8.25], [5.14, 9.83, 5.51], [8.68, 5.6, 9.03], [10.7, 1.69, 1.26], [1.64, 6.71, 7.59], [9.69, 8.83, 3.82], [1.0, 4.74, 5.97], [2.24, 2.01, 5.19], [6.01, 1.16, 1.42], [5.33, 8.05, 3.49], [10.43, 6.23, 7.37], [0.8, 10.81, 4.8], [7.38, 9.55, 4.26], [5.35, 4.24, 1.0], [4.48, 2.37, 7.97], [5.17, 11.3, 7.63], [9.93, 10.99, 2.38], [5.03, 0.87, 9.91], [8.88, 3.94, 3.7], [1.94, 0.71, 0.19], [5.93, 8.18, 9.11], [6.65, 2.69, 4.05], [7.86, 7.15, 3.9], [6.42, 6.51, 1.89], [5.54, 6.22, 10.63], [8.11, 5.7, 6.68], [8.71, 8.38, 6.05], [3.15, 2.58, 1.21], [3.82, 6.83, 8.98], [7.61, 5.0, 0.03], [2.92, 9.86, 3.81], [4.3, 3.34, 4.57], [0.83, 3.92, 0.09], [8.81, 0.35, 0.25], [3.66, 1.39, 3.15], [1.58, 6.0, 10.07], [10.21, 8.51, 1.24], [9.83, 6.24, 2.48], [10.16, 3.99, 1.4]], "P": [[1.63, 10.44, 3.46], [11.34, 10.72, 8.29], [5.47, 1.22, 8.53], [9.24, 5.21, 7.62], [1.11, 5.39, 4.49], [9.45, 0.83, 1.48], [5.49, 11.16, 1.52], [5.37, 6.83, 9.21], [3.56, 1.9, 4.55], [5.77, 3.81, 4.57], [8.4, 8.43, 4.62]], "Si": [[10.41, 9.47, 2.53], [6.49, 5.72, 6.57], [3.35, 3.03, 8.95], [6.22, 5.55, 0.64], [5.72, 9.51, 4.03], [10.47, 6.9, 1.15], [3.86, 3.82, 0.53], [6.25, 6.71, 3.63], [8.31, 2.38, 3.86], [10.81, 3.03, 0.13], [0.48, 6.2, 6.62], [1.29, 10.76, 6.34], [2.47, 5.92, 8.74], [1.25, 1.13, 10.21], [2.85, 1.0, 1.59], [8.98, 5.14, 10.58], [10.01, 4.66, 2.81], [4.4, 11.05, 6.23], [1.48, 5.38, 0.2]]}}, "density": {"method": "The volume that VASP's r²SCAN+rVV10 gave after the learned potential's quench.", "known_error": "It was 4% from the measured density (root mean square) in 45 oxide glasses and dense films.", "g_per_cm3": 2.43}, "thermal_conductivity": {"method": "Calculated by the harmonic theory of Allen and Feldman, in r²SCAN+rVV10 without spin, by our plane-wave PAW DFT code. That relaxed the cell's atoms again at its volume, to 0.003 eV/Å, and found its force constants by perturbation theory, at 500 eV and Γ. They were interpolated to 4×4×4 wavevectors, with the long-ranged forces of the Born charges. A mode's diffusivity sums its couplings to the others by the heat flux, and we gave that sum's delta function a Gaussian's standard deviation of 1.4 meV, which is four spacings of the lower half of the modes. The modes have Bose–Einstein statistics, and the structure is frozen at every temperature. Anharmonicity, the long free paths of sound waves, any electrons' heat and a film's interfaces are left out.", "known_error": "It usually reads low, and it failed its check on films. For about 55 bulk oxide glasses at room temperature, it gave a median 0.8 of the measured value, and 0.65 to 1.1 for eight in ten. About a quarter of those were measured as diffusivities, which we multiplied by our own heat capacities. For 19 oxide and nitride films the median was 0.8 too, but that range was 0.5 to 1.6, and it predicted the changes between one laboratory's films no better than assuming none. In–Zn and In–Ga–Zn oxides read 0.45 to 0.75, and no oxide of Hf or Zr could be checked. Other temperatures are nearly unchecked, and the cold values can be much lower still, as Si₃N₄'s was at 100 K.", "at_300_k_w_per_m_k": 0.719, "along_x_y_and_z_at_300_k_w_per_m_k": [0.749, 0.561, 0.846], "by_temperature_w_per_m_k": {"100 K": 0.372, "150 K": 0.504, "200 K": 0.598, "250 K": 0.667, "300 K": 0.719, "400 K": 0.791, "500 K": 0.838, "600 K": 0.868}}, "dielectric_response": {"method": "Perturbation theory in r²SCAN+rVV10 by our DFT code, on a shifted 2×2×2 mesh, with the ions' part from the harmonic modes at Γ. One soft mode can dominate that part in a cell.", "known_error": "These weren't themselves checked against measurements. In 356 oxide cells both constants were a median 2% above those of a method in VASP, whose static constant erred by about 25% against measured oxides. That one was 1.6 to 1.8 times too high for five of nine films with much La or Zr, and only 0.4 to 0.6 of the four highest measured constants, those of Nb₂O₅, SrTa₂O₆, LaLuO₃ and a bismuth borate.", "electronic_dielectric_constant": 2.25, "static_dielectric_constant": 4.8, "mean_born_charges_e": {"K": 1.2, "O": -1.55, "P": 3.35, "Si": 3.3}}, "run_times": ["r²SCAN+rVV10 relaxation, perturbation theory with a field and Allen–Feldman sums in our DFT code (103 atoms): 484 s on 16 vCPUs (AMD EPYC)."]}